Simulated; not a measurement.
{"formula": "LaAgF4", "space_group": "P4/mmm", "property": "phonon spectrum", "method": {"name": "harmonic phonons by finite displacements in r²SCAN", "program": "Our DFT code for the forces and phonopy 4.13 for the interpolation, with our own scripts for the force constants and sums", "known_error": "In our tests of r²SCAN, 11 of 136 crystals with a measured structure had an imaginary mode, and in 7 crystals whose lowest mode was at 20i to 73i cm⁻¹, VASP's lay within 9 cm⁻¹ of it."}, "notes": ["The force constants are from frozen waves at 10 distinct wavevectors, on a superlattice that is at least 16 Å across.", "The LO–TO splitting is from Born charges and ε∞ found by perturbation theory in our DFT code with r²SCAN.", "The optical frequencies at Γ are without the shift of the longitudinal modes.", "The zone's boundary is listed only where a wave doubles the cell.", "The dispersion's lines are in the reciprocal axes of the conventional cell, and run from Γ up to the wave that doubles the primitive cell. A point with * is interpolated, which is least sure for the lowest branches, and can make a real mode imaginary. At ζ = 0 the longitudinal modes have their shift for that direction.", "A negative frequency is an imaginary one.", "The remaining notes are on the crystal's structure and ground state.", "r²SCAN puts Cu's and Ag's filled d levels too high, so such a compound's gap is typically 1 to 2 eV too narrow, and can close."], "caution": "Some of these results are doubtful; see the notes after them.", "values": {"has_imaginary_modes": true, "most_imaginary_frequency_cm-1": -24, "most_imaginary_at": "M", "highest_frequency_cm-1": 421, "optical_frequencies_at_gamma_cm-1": [78, 78, 119, 119, 122, 159, 178, 178, 251, 276, 276, 287, 287, 292, 375], "highest_longitudinal_frequency_at_gamma_cm-1": 404, "frequencies_at_zone_boundary_cm-1": {"M": [-24, 74, 74, 82, 85, 86, 182, 183, 183, 185, 185, 233, 238, 288, 298, 308, 308, 421], "A": [-17, 83, 85, 88, 88, 95, 178, 178, 185, 230, 230, 235, 264, 272, 279, 279, 293, 416], "Z": [38, 38, 55, 55, 95, 111, 150, 150, 160, 160, 183, 270, 270, 282, 293, 293, 372, 387], "R": [42, 59, 66, 78, 111, 166, 172, 174, 175, 227, 239, 259, 263, 280, 282, 285, 291, 384], "X": [60, 62, 68, 90, 92, 141, 164, 167, 199, 200, 204, 243, 245, 262, 277, 318, 341, 390]}, "dispersion_cm-1": {"(ζ, 0, 0)": {"ζ = 0": [0, 0, 0, 78, 79, 119, 119, 122, 159, 178, 238, 251, 276, 287, 287, 292, 375, 404], "ζ = 1/8*": [15, 23, 46, 78, 91, 115, 122, 131, 161, 180, 238, 246, 275, 283, 286, 295, 371, 405], "ζ = 1/4*": [33, 42, 72, 76, 110, 124, 130, 145, 169, 187, 234, 239, 270, 271, 282, 301, 360, 402], "ζ = 3/8*": [51, 55, 72, 86, 99, 138, 153, 160, 184, 195, 220, 240, 254, 264, 279, 312, 348, 395], "ζ = 1/2": [60, 62, 68, 90, 92, 141, 164, 167, 199, 200, 204, 243, 245, 262, 277, 318, 341, 390]}, "(ζ, ζ, 0)": {"ζ = 0": [0, 0, 0, 78, 79, 119, 119, 122, 159, 178, 238, 251, 276, 287, 287, 292, 375, 404], "ζ = 1/8*": [23, 33, 61, 89, 93, 112, 115, 147, 162, 173, 243, 247, 269, 275, 287, 296, 366, 407], "ζ = 1/4": [51, 55, 74, 90, 104, 121, 136, 164, 170, 186, 225, 243, 253, 266, 286, 301, 347, 412], "ζ = 3/8*": [50, 67, 74, 75, 90, 109, 173, 174, 178, 192, 203, 225, 241, 284, 288, 305, 325, 417], "ζ = 1/2": [-24, 74, 74, 82, 85, 86, 182, 183, 183, 185, 185, 233, 238, 288, 298, 308, 308, 421]}, "(0, 0, ζ)": {"ζ = 0": [0, 0, 0, 78, 78, 119, 119, 140, 159, 178, 178, 276, 276, 287, 287, 292, 375, 385], "ζ = 1/8*": [13, 13, 30, 75, 75, 123, 123, 138, 162, 176, 176, 276, 276, 288, 288, 291, 375, 386], "ζ = 1/4*": [24, 24, 58, 68, 68, 131, 132, 132, 171, 171, 171, 274, 274, 287, 290, 290, 373, 387], "ζ = 3/8*": [34, 34, 60, 60, 81, 120, 143, 143, 165, 165, 179, 271, 271, 284, 292, 292, 372, 387], "ζ = 1/2": [38, 38, 55, 55, 95, 111, 150, 150, 160, 160, 183, 270, 270, 282, 293, 293, 372, 387]}}, "density_of_states": {"bin_width_cm-1": 25, "percent_of_modes": [0, 4, 10, 10, 8, 5, 7, 9, 6, 8, 9, 12, 4, 2, 1, 3, 3], "percent_imaginary": 0.1}, "mean_frequency_cm-1": null, "zero_point_energy_meV_per_atom": null, "vibrational_entropy_J_per_K_mol_atoms": null, "isochoric_heat_capacity_J_per_K_mol_atoms": null}, "structure": {"cell": {"a": 4.069, "c": 5.776}, "sites": [["Ag", "1a", 0, 0, 0], ["La", "1d", 0.5, 0.5, 0.5], ["F", "4i", 0, 0.5, 0.2694]], "relaxed_in": "r²SCAN", "starting_structure": "a calculated one, made by putting other elements into a structure from the Materials Project or the Crystallography Open Database and relaxing it with the learned potential PET-OMat"}, "ground_state": {"method": "r²SCAN", "program": "our DFT code", "energy_above_hull_meV_per_atom": 58, "magnetic_order": "none"}, "notes_on_the_results": {"notes": ["There are imaginary modes at 2 of the 10 wavevectors that were calculated. The lowest calculated mode is 24i cm⁻¹ at M. It has 100% of its kinetic energy on F, and moves the atoms mostly perpendicular to c. F moves furthest. So the crystal would probably distort at 0 K, unless zero-point motion prevents it. Heat can make such a structure stable, which harmonic phonons can't show.", "The sums over the modes don't count as values, since they need every mode to be real. With every imaginary mode taken as a real one of the same size, the sums over the zone give a mean frequency of 194 cm⁻¹, a zero-point energy of 36.1 meV per atom, and at 298 K an entropy of 31.9 and a heat capacity of 22.8 J/(K·mol of atoms)."]}, "run_times": {"this_property": ["Our DFT code, r²SCAN single point, 20 runs: from 7 s (6 atoms, 256 k-points) to 39 s (12 atoms, 128 k-points) on 4 vCPUs (AMD EPYC), summing to 9.0 min.", "Our DFT code, r²SCAN single point, 17 runs (24 atoms, 64 k-points): 16 to 28 s each on 16 vCPUs, summing to 6.1 min.", "Our DFT code, r²SCAN DFPT permittivity and Born charges with their ground state (6 atoms, 96 k-points, further k-points of its own for the field's response): 18 s on 4 vCPUs (AMD EPYC).", "phonopy, phonon spectrum and thermal properties from given force constants (6 atoms): 2 s on 4 vCPUs (Intel Xeon).", "phonopy, phonon density of states from given force constants (6 atoms): 1 s on 4 vCPUs (Intel Xeon).", "phonopy, phonon dispersion from given force constants (6 atoms): 1 s on 4 vCPUs (Intel Xeon).", "Together these used 2.2 vCPU-hours."]}}